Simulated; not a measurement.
{"material": "amorphous Hf₅₆Ta₂₇Al₁₇ oxide", "family": "amorphous high-κ oxides", "design": {"base": "Hf", "second": "Ta", "second_percent": 27, "third": "Al", "third_percent": 17, "fourth": null, "fourth_percent": 0, "nitrogen": 0}, "nominal_atomic_percent": {"Al": 5.57, "Hf": 18.36, "O": 67.21, "Ta": 8.85}, "method": "One cell of this glass, which learned potentials quenched from the melt and DFT then relaxed. One cell's values scatter about the glass's. Springs kept the hot anions from pairing. So fast a quench leaves more disorder than a real glass has, and the composition may really crystallise or unmix. VASP then calculated the cells in r²SCAN+rVV10 at one k-point, without spin. A cell counts as relaxed if no force is over 0.15 eV/Å. A learned potential proposes how the ions follow a strain or a field, and directions in which it slides are pinned. That can leave one cell's modulus a fifth too high. The moduli are Voigt's averages, an upper bound. Neighbours are counted within 1.32 times the cation's usual distance to its three nearest anions, and their means are over the cations. The mean bond length averages each kind of bond's median. The formation energy is from the elements' crystals and molecules, whose runs had their own cutoff and k-meshes, with no correction. The electrons' responses are plain r²SCAN's. The spectrum is of independent electrons on a finer mesh, with the empty bands raised by HSE06's shift. Tauc's line is fitted where α is 30,000 to 200,000 per cm, and no gap is given where it ends well below the cells' lowest transitions. The index is at 633 nm, from ε∞ in a finite field, with that spectrum's dispersion.", "check_against_measurements": {"summary": "Against measurements on dense films and bulk glasses of oxides and oxynitrides, this method's mean error, and its root-mean-square error in a change, were: density 1% low and 5% (45 cases); Young's modulus 18% low and 21% (29 cases); index 1% high and 3% (34 cases); dielectric constant κ 3% low and 37% (76 cases); Tauc gap 13% low and 23% (31 cases, and 1 with no value). Over amorphous materials of all sorts, they were 1% high and 2% for 50 bond lengths, and 1% high and 13% for 53 coordination numbers. No formation energy or thermal conductivity was compared.", "properties": {"density": {"bar": "met", "least_change_taken_as_resolved": "12%"}, "Young's modulus": {"bar": "missed, with an error in a change of 21% (23% among films), against a bar of 11% and 64% for predicting no change", "least_change_taken_as_resolved": "26%"}, "refractive index": {"bar": "missed, with an error in a change of 4.1% among films, against a bar of 3.5% and 19% for predicting no change", "least_change_taken_as_resolved": "7%"}, "dielectric constant κ": {"bar": "missed, with an error in a change of 37% (45% among films), against a bar of 15% and 90% for predicting no change", "least_change_taken_as_resolved": "57%"}, "Tauc gap": {"bar": "missed, with an error in a change of 23%, against a bar of 9% and 39% for predicting no change", "least_change_taken_as_resolved": "26%"}, "mean bond length": {"bar": "missed, with an error in a change of 2.7% among films, against a bar of 2% and 22% for predicting no change", "least_change_taken_as_resolved": "4%"}, "mean coordination number": {"bar": "missed, with an error in a change of 13% (15% among films), against a bar of 10% and 69% for predicting no change", "least_change_taken_as_resolved": "17%"}}}, "atoms_in_the_cell": {"Al": 5, "Hf": 18, "O": 66, "Ta": 9}, "density_g_per_cm3": 8.535, "youngs_modulus_gpa": 152.21, "mean_coordination": 6.094, "mean_bond_length_angstrom": 2.045, "formation_energy_ev_per_atom": -3.459, "bulk_modulus_gpa": 126.523, "shear_modulus_gpa": 58.565, "failures": [], "structure_from_the_learned_potential": {"cubic_cell_side_angstrom": 10.573, "positions_angstrom": {"Al": [[8.208, 4.206, 10.299], [3.556, 3.125, 3.144], [4.743, 5.774, 3.481], [7.236, 2.365, 8.291], [5.954, 9.631, 1.05]], "Hf": [[2.812, 5.386, 0.43], [3.113, 2.605, 7.78], [1.108, 0.368, 9.617], [10.31, 9.476, 5.163], [10.213, 6.319, 0.2], [2.768, 10.354, 6.361], [4.546, 5.448, 8.37], [0.514, 7.922, 7.907], [7.157, 3.156, 2.69], [8.908, 9.36, 9.999], [5.689, 2.601, 5.818], [9.089, 0.24, 2.273], [7.836, 7.394, 7.494], [2.149, 5.423, 5.356], [3.843, 8.799, 9.514], [4.768, 7.645, 6.003], [0.111, 3.902, 2.511], [0.702, 4.629, 8.151]], "O": [[9.19, 3.66, 3.932], [3.521, 6.226, 6.789], [1.413, 8.818, 6.281], [5.867, 6.821, 7.763], [0.979, 6.394, 9.208], [9.461, 8.176, 6.512], [1.865, 9.041, 9.49], [7.602, 2.859, 6.594], [7.47, 9.357, 8.463], [4.262, 9.447, 5.184], [8.545, 6.217, 4.52], [4.04, 9.062, 7.597], [10.157, 0.037, 0.396], [0.695, 6.096, 6.735], [0.685, 2.223, 8.488], [5.647, 6.654, 4.638], [4.688, 10.475, 0.076], [0.71, 0.698, 6.144], [0.311, 7.881, 3.745], [7.116, 7.395, 2.288], [1.169, 5.268, 3.643], [3.01, 7.16, 4.442], [10.519, 1.838, 2.075], [8.725, 9.195, 3.661], [7.706, 5.91, 0.084], [9.647, 5.802, 2.118], [8.844, 0.274, 6.064], [5.464, 9.825, 2.708], [1.979, 3.8, 6.588], [6.723, 8.662, 6.162], [0.218, 10.512, 3.475], [8.25, 5.535, 7.056], [8.661, 1.356, 8.482], [0.965, 4.54, 0.77], [1.827, 2.712, 3.28], [3.679, 1.222, 2.407], [3.48, 6.871, 9.552], [2.642, 4.39, 9.003], [9.694, 4.643, 9.479], [3.849, 6.451, 2.032], [5.982, 2.235, 1.237], [10.305, 9.871, 8.478], [9.44, 8.084, 1.008], [9.973, 3.517, 6.573], [3.563, 3.592, 1.39], [5.01, 5.238, 10.387], [7.613, 10.132, 0.831], [5.558, 8.089, 0.227], [2.155, 1.113, 0.6], [6.189, 0.586, 5.237], [5.1, 2.336, 3.849], [6.741, 4.031, 4.672], [2.627, 0.651, 8.214], [8.537, 3.548, 1.314], [6.091, 1.158, 7.688], [9.272, 7.497, 9.052], [4.255, 2.442, 9.43], [7.832, 1.379, 3.144], [3.864, 1.596, 6.153], [6.946, 3.586, 9.369], [2.63, 0.364, 4.308], [4.819, 3.772, 7.224], [2.293, 9.33, 2.313], [1.491, 6.924, 1.126], [3.757, 4.512, 4.236], [5.979, 4.986, 2.358]], "Ta": [[8.836, 7.323, 3.026], [6.111, 6.32, 0.938], [7.146, 10.383, 6.799], [1.982, 7.614, 2.847], [4.319, 1.844, 0.566], [9.979, 1.708, 7.119], [4.643, 0.303, 3.947], [1.646, 0.882, 2.565], [8.418, 4.479, 5.482]]}}, "structure_relaxed_by_dft": {"cubic_cell_side_angstrom": 10.548, "positions_angstrom": {"Al": [[8.174, 4.213, 10.266], [3.561, 3.114, 3.147], [4.706, 5.78, 3.519], [7.171, 2.307, 8.296], [5.925, 9.607, 1.058]], "Hf": [[2.796, 5.374, 0.398], [3.206, 2.631, 7.727], [1.056, 0.408, 9.574], [10.28, 9.451, 5.152], [10.185, 6.309, 0.189], [2.745, 10.366, 6.343], [4.568, 5.449, 8.354], [0.545, 7.9, 7.901], [7.163, 3.16, 2.704], [8.866, 9.343, 9.959], [5.728, 2.581, 5.789], [9.063, 0.241, 2.262], [7.834, 7.381, 7.48], [2.15, 5.412, 5.364], [3.836, 8.788, 9.5], [4.775, 7.65, 6.005], [0.131, 3.89, 2.486], [0.698, 4.589, 8.141]], "O": [[9.167, 3.664, 3.879], [3.513, 6.22, 6.787], [1.417, 8.817, 6.268], [5.856, 6.828, 7.756], [1.008, 6.352, 9.2], [9.454, 8.142, 6.506], [1.866, 9.051, 9.443], [7.704, 2.732, 6.589], [7.395, 9.267, 8.489], [4.227, 9.421, 5.171], [8.596, 6.219, 4.521], [4.028, 9.093, 7.587], [10.097, 0.071, 0.374], [0.692, 6.074, 6.727], [0.457, 2.204, 8.49], [5.663, 6.627, 4.662], [4.671, 10.457, 0.085], [0.652, 0.729, 6.119], [0.325, 7.861, 3.732], [7.1, 7.36, 2.293], [1.217, 5.283, 3.606], [3.056, 7.11, 4.426], [10.491, 1.835, 2.075], [8.706, 9.174, 3.645], [7.663, 5.904, 0.082], [9.638, 5.775, 2.102], [8.805, 0.227, 5.995], [5.454, 9.782, 2.716], [1.991, 3.779, 6.589], [6.718, 8.656, 6.169], [0.217, 10.479, 3.462], [8.17, 5.49, 7.064], [8.496, 1.145, 8.385], [0.968, 4.509, 0.734], [1.826, 2.711, 3.276], [3.68, 1.234, 2.417], [3.474, 6.862, 9.511], [2.653, 4.362, 8.971], [9.656, 4.65, 9.45], [3.838, 6.435, 2.036], [5.989, 2.235, 1.23], [10.275, 9.811, 8.46], [9.421, 8.078, 1.024], [9.992, 3.572, 6.505], [3.555, 3.588, 1.392], [4.979, 5.216, 10.369], [7.582, 10.105, 0.838], [5.514, 8.065, 0.263], [2.143, 1.108, 0.589], [6.184, 0.57, 5.246], [5.136, 2.338, 3.825], [6.766, 4.012, 4.704], [2.552, 0.746, 8.157], [8.518, 3.538, 1.291], [5.984, 1.167, 7.67], [9.275, 7.469, 9.04], [4.288, 2.462, 9.41], [7.815, 1.378, 3.159], [3.876, 1.613, 6.084], [6.933, 3.589, 9.312], [2.622, 0.377, 4.304], [4.891, 3.78, 7.19], [2.294, 9.308, 2.314], [1.492, 6.904, 1.117], [3.763, 4.478, 4.265], [5.944, 4.966, 2.392]], "Ta": [[8.842, 7.325, 2.992], [6.068, 6.299, 0.97], [7.131, 10.382, 6.838], [2.0, 7.569, 2.838], [4.316, 1.861, 0.571], [9.843, 1.726, 7.024], [4.644, 0.303, 3.948], [1.643, 0.874, 2.554], [8.451, 4.505, 5.468]]}}, "run_times": ["melt and quench on the learned potential PET-MAD-S 1.6 (with VASP's single points, to correct its pressure), 6 runs (97 to 98 atoms): 3,229 to 3,578 s each on 4 vCPUs (Intel Xeon).", "r²SCAN+rVV10 relaxation in VASP, 6 runs (97 to 98 atoms): 219 to 1,880 s each on 16 vCPUs (AMD EPYC, Intel Xeon).", "r²SCAN response to a field in VASP, 4 runs (97 to 98 atoms): 876 to 1,807 s each on 16 vCPUs (AMD EPYC, Intel Xeon).", "r²SCAN+rVV10 force constants in VASP, 4 runs (97 to 98 atoms): 476 to 848 s each on 16 vCPUs (AMD EPYC, Intel Xeon).", "r²SCAN+rVV10 elastic constants in VASP, 6 runs (97 to 98 atoms): 1,050 to 1,612 s each on 16 vCPUs (AMD EPYC).", "HSE06 levels in VASP, 4 runs (97 to 98 atoms): 165 to 293 s each on 16 vCPUs (AMD EPYC, Intel Xeon).", "r²SCAN optical spectrum in VASP, 4 runs (97 to 98 atoms): 483 to 753 s each on 16 vCPUs (AMD EPYC)."]}